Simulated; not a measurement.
{"formula": "Ni8SnAs2", "space_group": "P-1", "property": "relaxed structure and formation energy", "method": {"name": "r²SCAN", "program": "dft", "known_error": "On alloys and other crystals with few anions or none in our tests, it missed measured formation enthalpies by 0.05 eV per atom and volumes by 1.5% on average. Its competing phases and elements may have used any of our builds. Put on one zero, their energies agreed within 0.13 meV per atom in nine of ten, but about one magnetic run in fifty ended in another state."}, "notes": ["A learned potential took the relaxation's first steps, and DFT finished it. No distortion of lower symmetry was looked for, except any that an order of spins or orbitals brings, so the crystal may be unstable against one.", "The values with spin–orbit coupling rest on a further run, with no atom moved. All the others leave it out.", "The hull is built from a list of measured and predicted phases of these elements, in the same method. Most of those were relaxed by a learned potential and then loosely by DFT, which in a few left the potential's cell as it was.", "In our tests the cohesive energies of 22 transition metals missed by 0.4 eV per atom on average, and a compound carries its elements' errors in proportion.", "The states at the Fermi level are averaged over about 0.1 eV.", "A label such as Ni1 counts that element's sites, in the structure's order.", "Our list of phases has no other structure of this formula, so none was compared.", "r²SCAN puts grey tin, the reference for Sn, about 0.1 eV per atom too far below white tin, the metal (against the real difference in Mehl et al., arXiv:2010.07168). So a metal's formation energy can be about 0.1 eV too high for each Sn atom, as our fit to measured intermetallics also finds, with a wide scatter. That changes its energy above the hull only where elemental Sn is a competing phase."], "structure": {"cell": {"a": 4.462, "b": 5.037, "c": 6.773, "alpha": 108.19, "beta": 106.91, "gamma": 97.83}, "sites": [["Ni", "2i", 0.1909, 0.9481, 0.38], ["Ni", "2i", 0.2032, 0.4585, 0.3602], ["Ni", "2i", 0.2697, 0.6024, 0.0233], ["Ni", "2i", 0.375, 0.8745, 0.7596], ["Sn", "1a", 0, 0, 0], ["As", "2i", 0.3008, 0.3595, 0.6814]], "relaxed_in": "r²SCAN", "before_relaxation": {"source": "a calculated one from the Alexandria database", "space_group": "P-1", "cell": {"a": 4.496, "b": 5.103, "c": 6.845, "alpha": 108.12, "beta": 106.67, "gamma": 97.74}, "sites": [["Ni", "2i", 0.1912, 0.949, 0.3804], ["Ni", "2i", 0.2029, 0.4582, 0.3604], ["Ni", "2i", 0.2706, 0.6046, 0.0238], ["Ni", "2i", 0.374, 0.8734, 0.7579], ["Sn", "1a", 0, 0, 0], ["As", "2i", 0.3004, 0.359, 0.6819]]}}, "values": {"formation_energy_eV_per_atom": -0.158, "energy_above_hull_meV_per_atom": 34, "cohesive_energy_eV_per_atom": 4.36, "band_gap_eV": 0.0, "states_at_fermi_level_per_eV_per_atom": 0.56, "unenhanced_sommerfeld_coefficient_mJ_per_K2_per_mol_of_atoms": 1.32, "density_g_per_cm3": 9.15, "volume_Å3_per_atom": 12.18, "magnetic_order": "none", "formation_energy_with_spin_orbit_eV_per_atom": -0.158, "band_gap_with_spin_orbit_eV": 0.0, "states_at_fermi_level_with_spin_orbit_per_eV_per_atom": 0.56, "dimensions_of_bonding": 3, "is_polar": false, "nearest_neighbours_Å": {"Ni–As": 2.27, "Ni–Sn": 2.5}, "neighbours": {"Ni1": "2 As at 2.28 and 2.35 Å, 8 Ni at 2.44 to 2.80 Å and 1 Sn at 2.57 Å [1 more As at 2.97 Å]", "Ni2": "3 As (1 at 2.31, 1 at 2.41 and 1 at 2.52 Å), 8 Ni at 2.44 to 2.81 Å and 1 Sn at 2.59 Å", "Ni3": "2 As at 2.27 and 2.31 Å, 7 Ni at 2.37 to 2.73 Å and 2 Sn at 2.50 and 3.05 Å", "Ni4": "2 As at 2.43 and 2.70 Å, 9 Ni at 2.56 to 2.89 Å and 2 Sn at 2.66 Å [1 more As at 3.32 Å]", "Sn": "12 Ni (10 at 2.50 to 2.66 and 2 at 3.05 Å) [distorted icosahedron]", "As": "9 Ni at 2.27 to 2.70 Å"}, "lowest_mixture_of_other_formulas": [{"formula": "Ni5SnAs", "space_group": "P4/mmm", "share_of_atoms": 0.636, "formation_energy_eV_per_atom": -0.193, "structure_is_from": "OQMD"}, {"formula": "Ni12As5", "space_group": "I4/m", "share_of_atoms": 0.309, "formation_energy_eV_per_atom": -0.224, "structure_is_by_analogy": true}, {"formula": "Ni", "share_of_atoms": 0.054}], "energy_above_that_mixture_meV_per_atom": 34}, "notes_on_the_results": {"notes": ["Through their 2 As, Ni1 and Ni3 each share an edge with 1 Ni, and corners with 14 Ni (Ni–As–Ni 60 to 161°). Through its 3 As, Ni2 shares edges with 2 Ni, and corners with 20 Ni (Ni–As–Ni 60 to 161°). Through its 2 As, Ni4 shares corners with 16 Ni (Ni–As–Ni 62 to 158°). That count leaves out Sn.", "The formation energy is relative to ferromagnetic fcc Ni, grey Sn and black As (not its usual form).", "The relaxed crystal is itself among the listed phases, one from Alexandria.", "No lower state came from starting with parallel or opposed spins."]}, "run_times": {"relaxation_and_ground_state": ["The learned potential PET-OMat, first guess at the structure, which DFT may not use (11 atoms): 9 s on 4 vCPUs (Intel Xeon).", "r²SCAN single point (11 atoms, 80 k-points, spin-polarised): 22 s on 4 vCPUs (AMD EPYC).", "r²SCAN single point, 11 runs (11 atoms): from 9 s (270 k-points, light settings) to 25 s (270 k-points, spin-polarised, light settings) on 16 vCPUs (AMD EPYC), summing to 3.2 min.", "r²SCAN relaxation (11 atoms, 300 k-points, 6 steps): 22 s on 16 vCPUs (AMD EPYC).", "r²SCAN single point with band energies (11 atoms, 384 k-points, bands at 984 k-points): 30 s on 16 vCPUs (AMD EPYC).", "r²SCAN single point with density of states (11 atoms, 144 k-points, 1,152-point k-mesh for the density of states): 18 s on 16 vCPUs (AMD EPYC).", "r²SCAN+SOC single point with density of states (11 atoms, 144 k-points, 1,152-point k-mesh for the density of states): 88 s on 16 vCPUs (AMD EPYC).", "Together these used 95 vCPU-minutes."]}}